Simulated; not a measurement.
{"material": "amorphous Al₂O₃", "defect": "Sr in place of Al", "method": "These results are calculated by density functional theory, in the hybrid HSE06 unless a key names another functional. The film is modelled by 6 periodic cells, with no surface, which were chosen from 8 for a low energy and a wide gap. First the learned potential PET-MAD-S 1.6 quenched them from the melt at about 60 K/ps, with springs to keep hot anions from pairing. r²SCAN then aged each by keeping whichever of over 100 local disturbances lowered it, and r²SCAN+rVV10 relaxed it to zero stress. Plain r²SCAN then relaxed its atoms once more. Each site is a random Al atom of a cell. The film only relaxes about the defect, and isn't melted or annealed with it, so an impurity that was there during growth may be bonded otherwise. Our plane-wave PAW DFT code relaxed each charge at fixed volume and spin, first in r²SCAN (500 eV) from distorted starts and from the neighbouring charges' structures, and then in HSE06 (450 eV) from the best of those, at the k-point (¼, ¼, ¼), with Γ too for the band edges. Spin–orbit coupling and zero-point motion are left out. Charged cells have Kumagai and Oba's correction, and vertical levels that of Gake et al., both in our own code, with the film's dielectric constants from perturbation theory in r²SCAN, at Γ in one to three of its cells.", "known_error": "In our tests, mostly on vacancies, H and main-group guests in oxides and nitrides, a site's thermodynamic level in HSE06 moved by 0.05 eV in VASP at the same structures (root mean square), by 0.2 in a cell four times as large, and by 0.2 with 60% more starts, which moved a mean of six sites by 0.1. Most hardly moved, and a few by 1 eV or more. Those starts moved HSE06's vertical levels by 0.4 eV, and formation energies in both HSE06 and r²SCAN by 0.2, apart from two sites in Si₃N₄. Where we compared them, HSE06's gaps of such cells lay from about 1.5 eV under measured ones (SiO₂ and AlN) to about 1 over (Nb₂O₅), so whether a level near an edge is in a real film's gap isn't settled.", "check_against_measurements": "In HSE06, eleven vertical levels in amorphous oxides were 0.9 eV from measured absorption, photoemission and detrapping energies (root mean square), which misses our bar of 0.6, though an absorption also has the attraction that these leave out. The error in a change was 1.2 eV, against 2.1 for predicting none. HSE06's thermodynamic levels in two silicate glasses failed against redox potentials in melts: under 80% of pairs were in order, and changes were worse than predicting none. A melt compensates each charge and these cells don't, and the errors follow the defect's charge, by about 1 eV for each unit.", "definitions": "A level is the Fermi level at which two relaxed charges are equal in energy, whatever barrier lies between them. A vertical level keeps the atoms of its first charge, and has no attraction between electron and hole. Each method's edges are its own highest filled and lowest empty levels of the same cell with nothing added. They can be tail states, and they and the film's own traps can lie on the miscoordinated atoms that a fast quench leaves. U is the level at which a charge gains an electron less that at which it loses one. It is given only at sites where every carrier is on or beside the defect, and the spin on the Sr changes in both steps with no bond between anions made or broken, so its mean needn't be the difference of the mean levels. A carrier counts as spread if under about half of it lies in a sphere of 15 atoms' volume. So small a cell can't hold a shallow, hydrogen-like state. A state with no unpaired electron is spin-restricted. Each method has its own state of each charge, which is the lowest that it found, except that one with a spread carrier has to be 0.7 eV lower to count, and one with a carrier trapped elsewhere 0.5 eV. Charges that weren't tried can be lower, as the film itself can trap further carriers. A bond is any contact within 0.45 Å of the covalent radii's sum that no third atom bridges at over 80°. Formation energies have the Fermi level at the method's own valence edge, and exchange atoms with fcc Sr and fcc Al. They leave out what the glass itself gained, where undoing the defect shows a gain. If the Sr held all the change, its formal valence would be the charge plus 3. An atom's spin or share is that in its Voronoi cell.", "charges_tried": ["0", "−1"], "site": "6 of 6", "place_angstrom": [6.58, 2.65, 3.2], "bonds_of_the_Al_that_was_there_in_r2scan": "O at 1.78, O at 1.79, O at 1.81, O at 1.86, O at 2.07 Å", "the_host_cells_atoms_by_number_of_bonds_in_r2scan": {"Al": {"4": 23, "5": 18, "6": 3}, "O": {"2": 2, "3": 60, "4": 4}}, "structure_before_relaxing_made_from_the_r2scan_host": {"lattice_angstrom": [[10.379, -0.126, -0.168], [-0.122, 10.994, 0.298], [-0.164, 0.294, 10.325]], "positions_angstrom": {"Al1": [9.37, 5.5, 9.98], "Al2": [4.65, 4.14, 8.92], "Al3": [6.24, 9.67, 0.53], "Al4": [5.31, 1.0, 8.33], "Al5": [2.15, 4.43, 6.67], "Al6": [9.16, 10.41, 7.39], "Al7": [10.15, 7.38, 1.06], "Al8": [6.72, 7.25, 6.27], "Al9": [5.57, 5.66, 3.26], "Al10": [0.75, 8.6, 6.04], "Al11": [1.83, 10.7, 7.97], "Al12": [3.55, 9.36, 9.43], "Al13": [1.16, 7.33, 8.89], "Al14": [2.05, 1.73, 5.33], "Al15": [7.47, 1.43, 6.8], "Al16": [10.28, 11.08, 3.56], "Al17": [8.65, 8.2, 3.78], "Al18": [3.04, 5.98, 4.01], "Al19": [3.95, 3.55, 1.84], "Al20": [4.0, 6.62, 7.93], "Al21": [2.92, 0.42, 2.65], "Al22": [7.67, 2.97, 0.29], "Al23": [0.22, 1.63, 0.87], "Al24": [8.01, 4.48, 5.14], "Al25": [8.55, 0.62, 9.44], "Al26": [1.61, 8.7, 3.57], "Al27": [1.1, 4.72, 2.21], "Al28": [7.91, 8.29, 9.04], "Al29": [9.87, 2.8, 3.22], "Al30": [7.86, 5.78, 2.03], "Al31": [0.35, 6.05, 4.68], "Al32": [4.38, 8.55, 2.34], "Al33": [7.7, 0.39, 2.15], "Al34": [0.78, 10.07, 10.88], "Al35": [10.03, 5.36, 7.37], "Al36": [4.69, 3.72, 5.64], "Al37": [6.99, 10.04, 4.84], "Al38": [2.98, 2.4, 10.17], "Al39": [3.97, 9.02, 6.15], "Al40": [5.11, 0.81, 4.88], "Al41": [5.52, 6.89, 0.17], "Al42": [7.06, 4.31, 7.69], "Al43": [0.52, 2.28, 8.1], "O44": [4.55, 5.19, 4.71], "O45": [7.18, 8.22, 4.81], "O46": [6.41, 8.48, 9.95], "O47": [0.77, 9.97, 4.61], "O48": [6.97, 5.53, 6.29], "O49": [1.69, 1.3, 7.05], "O50": [0.57, 3.09, 1.83], "O51": [8.92, 2.34, 10.09], "O52": [8.6, 4.95, 8.4], "O53": [5.81, 9.51, 2.21], "O54": [10.44, 4.52, 3.46], "O55": [5.61, 1.06, 6.58], "O56": [8.2, 3.13, 3.87], "O57": [7.76, 3.13, 6.46], "O58": [5.17, 9.98, 5.28], "O59": [2.89, 7.78, 8.69], "O60": [2.81, 4.63, 2.67], "O61": [3.76, 3.77, 0.11], "O62": [8.71, 7.18, 10.12], "O63": [7.9, 10.87, 6.22], "O64": [0.64, 3.85, 7.33], "O65": [8.39, 4.48, 0.94], "O66": [7.63, 10.67, 0.83], "O67": [3.2, 5.08, 7.87], "O68": [5.5, 3.97, 2.48], "O69": [1.29, 2.3, 9.73], "O70": [0.74, 8.18, -0.24], "O71": [4.92, 7.58, 6.72], "O72": [1.93, 5.6, 5.42], "O73": [5.42, 2.56, 4.56], "O74": [4.33, 7.06, 3.25], "O75": [9.32, 1.2, 2.35], "O76": [6.41, 3.8, 9.38], "O77": [3.05, 9.62, 2.83], "O78": [6.94, 1.99, 1.59], "O79": [3.31, 0.85, 4.36], "O80": [7.06, 1.18, 8.53], "O81": [4.19, 8.06, 0.6], "O82": [9.46, 1.14, 7.66], "O83": [2.98, 3.16, 5.77], "O84": [8.5, 10.0, 3.59], "O85": [2.47, 8.45, 5.41], "O86": [6.21, 6.28, 1.62], "O87": [0.34, 5.85, 1.19], "O88": [2.14, 10.47, 9.74], "O89": [10.05, 7.63, 4.68], "O90": [1.61, 6.89, 3.4], "O91": [10.93, 8.78, 1.91], "O92": [3.58, 1.74, 1.61], "O93": [5.32, 3.91, 7.24], "O94": [10.02, 11.2, 10.48], "O95": [4.12, 2.17, 8.88], "O96": [3.39, 10.0, 7.56], "O97": [0.5, 5.73, 9.14], "O98": [4.87, 10.58, 9.69], "O99": [1.16, 11.48, 2.37], "O100": [6.63, 0.63, 3.67], "O101": [5.1, 6.08, 9.18], "O102": [7.79, 7.94, 7.4], "O103": [0.53, 7.24, 7.24], "O104": [0.4, 9.88, 7.29], "O105": [7.31, 5.49, 3.72], "O106": [0.53, 1.77, 4.43], "O107": [8.49, 9.93, 8.92], "O108": [8.81, 7.24, 2.33], "O109": [9.52, 5.26, 5.68], "Sr110": [6.58, 2.65, 3.2]}}, "gap_in_hse06_ev": 5.28, "gap_in_r2scan_ev": 4.16, "levels": [{"charges": "0/−1", "above_valence_edge_in_hse06_ev": 1.09, "below_conduction_edge_in_hse06_ev": 4.19, "above_valence_edge_in_r2scan_ev": 0.33, "notes_on_hse06": ["Here the spin changes on the atoms beside the Sr, and hardly on the Sr itself."]}], "vertical_levels": [{"from_charge": "0", "to_charge": "−1", "above_valence_edge_in_hse06_ev": 3.03, "below_conduction_edge_in_hse06_ev": 2.25}, {"from_charge": "−1", "to_charge": "0", "above_valence_edge_in_hse06_ev": -0.11, "below_conduction_edge_in_hse06_ev": 5.39, "notes_on_hse06": ["Here it lies within the valence band."]}], "states_in_hse06": [{"charge": "0", "unpaired_electrons": 1, "carriers": "on or beside the defect", "lowest_of_the_charges_tried_at_fermi_levels": "below 1.09 eV", "formation_energy_in_r2scan_ev": 5.22, "bonds_of_the_added_Sr": "O at 2.25, O at 2.26, O at 2.29, O at 2.39, O at 2.43, O at 2.53, O at 2.91, O at 3.04 Å", "atoms_with_most_spin": [{"atom": "O56", "spin": 0.73, "from_the_added_atom_angstrom": 2.4, "bonds": "Al at 1.77, Al at 1.84, Sr at 2.39 Å"}, {"atom": "O54", "spin": 0.2, "from_the_added_atom_angstrom": 4.0, "bonds": "Al at 1.77, Al at 1.81, Al at 1.89 Å"}], "other_minima": [{"uncorrected_energy_over_this_in_hse06_ev": 0.31, "unpaired_electrons": 1, "carriers": "some trapped elsewhere in the film"}], "unpaired_electrons_tried_in_either_method": [1], "starts": {"HSE06": 3, "r²SCAN": 8}, "largest_force_ev_per_angstrom": 0.015, "relaxed_positions_of_atoms_that_moved_over_0.15_angstrom": {"Al22": [7.63, 2.82, 0.14], "Al24": [8.06, 4.62, 5.26], "Al29": [10.15, 2.66, 3.23], "Al33": [7.58, 0.27, 2.09], "O56": [8.89, 3.29, 4.3], "O66": [7.78, 10.45, 0.82], "O68": [5.3, 4.28, 2.22], "O73": [5.17, 2.52, 4.57], "O75": [9.19, 1.24, 2.5], "O78": [6.85, 1.69, 1.19], "O86": [6.3, 6.51, 1.69], "O105": [7.29, 5.29, 3.68], "O106": [0.67, 1.65, 4.41], "O108": [8.87, 7.14, 2.43], "O109": [9.54, 5.4, 5.72], "Sr110": [6.85, 2.85, 3.13]}}, {"charge": "−1", "unpaired_electrons": 0, "lowest_of_the_charges_tried_at_fermi_levels": "above 1.09 eV", "formation_energy_in_r2scan_ev": 5.55, "correction_included_in_hse06_ev": 0.09, "bonds_of_the_added_Sr": "O at 2.25, O at 2.26, O at 2.26, O at 2.30, O at 2.45, O at 2.55, O at 3.04 Å", "unpaired_electrons_tried_in_either_method": [0], "starts": {"HSE06": 1, "r²SCAN": 7}, "largest_force_ev_per_angstrom": 0.038, "relaxed_positions_of_atoms_that_moved_over_0.15_angstrom": {"Al19": [3.8, 3.65, 1.75], "Al22": [7.65, 2.82, 0.1], "Al29": [10.03, 2.76, 3.32], "Al33": [7.63, 0.28, 2.06], "O56": [8.64, 3.05, 4.28], "O61": [3.62, 3.75, 0.02], "O66": [7.79, 10.41, 0.81], "O68": [5.25, 4.35, 2.16], "O73": [5.17, 2.53, 4.6], "O78": [6.88, 1.65, 1.12], "O86": [6.33, 6.54, 1.68], "O93": [5.22, 4.04, 7.21], "O105": [7.28, 5.28, 3.65], "O106": [0.64, 1.68, 4.39], "Sr110": [6.76, 2.86, 3.04]}}]}